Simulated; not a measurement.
{"formula": "Hf2Rh3Pd3", "space_group": "Pmmm", "property": "Bader charges", "method": {"name": "r²SCAN, with Bader's analysis of the density", "program": "our DFT code", "known_error": "In our tests on over 100 crystals, our DFT code's and VASP's mean charges of an element differed by 0.01 e in the median, and by about 0.3 e at most, in perchlorates, where our DFT code's match a calculation with all the electrons."}, "notes": ["A Bader charge is not an oxidation state: in a salt it's usually smaller, and in an alloy it also counts how the atoms share the space.", "Our own script averages the atoms' charges, and gives any maximum of the density on a bond between two like atoms of a non-metal or metalloid to those atoms.", "Electrons between the atoms, as in an electride, count as an atom's unless the density has a maximum there.", "The values leave out spin–orbit coupling.", "The remaining notes are on the crystal's structure and ground state.", "The magnetic orders were compared without spin–orbit coupling, which is strong on Rh, and can change which is lowest."], "caution": "The crystal's structure or ground state is in some doubt; see the notes after the results.", "values": {"mean_charges_e": {"Hf": 1.8, "Rh": -0.62, "Pd": -0.58}, "mean_basin_volumes_Å3": {"Hf": 12.1, "Rh": 16.7, "Pd": 16.3}}, "structure": {"cell": {"a": 3.948, "b": 4.009, "c": 7.779}, "sites": [["Hf", "2q", 0, 0, 0.2457], ["Rh", "1b", 0.5, 0, 0], ["Rh", "1d", 0.5, 0, 0.5], ["Rh", "1e", 0, 0.5, 0], ["Pd", "1g", 0, 0.5, 0.5], ["Pd", "2t", 0.5, 0.5, 0.2494]], "relaxed_in": "r²SCAN", "starting_structure": "a calculated one from the Alexandria database"}, "ground_state": {"method": "r²SCAN", "program": "our DFT code", "energy_above_hull_meV_per_atom": 41, "magnetic_order": "ferromagnetic", "kind_of_order_is_decided_in_this_method": false}, "notes_on_the_results": {"notes": ["The remaining notes are on the crystal's structure and ground state.", "The magnetic order is undecided, since the lowest states are too close to rank with confidence. DFT often gives a metal weak moments that the real one lacks, so this one's may not be real."]}, "run_times": {"this_property": ["Our DFT code, r²SCAN single point with Bader charges (8 atoms, 672 k-points, spin-polarised): 68 s on 16 vCPUs (AMD EPYC)."]}}